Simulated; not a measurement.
{"formula": "BeSe", "space_group": "F-43m", "property": "a calculation that gave no result", "of": {"calculation": "a search for hops in a learned potential", "settings": {"ion": "Se", "by": "interstitial"}}, "method": {"name": "a search for hops in a learned potential, for the crystal as relaxed in r²SCAN", "program": "UPET 0.3.1, and the DFT code"}, "notes": ["The remaining notes are on the crystal's structure and ground state.", "The gap in r²SCAN is typically 20 to 30% too narrow, by our tests."], "structure": {"cell": {"a": 5.162}, "sites": [["Be", "4a", 0, 0, 0], ["Se", "4c", 0.25, 0.25, 0.25]], "relaxed_in": "r²SCAN", "starting_structure": "a calculated one from the Materials Project"}, "ground_state": {"method": "r²SCAN", "program": "dft", "energy_above_hull_meV_per_atom": 0, "magnetic_order": "none"}, "notes_on_the_results": {"notes": ["No barrier is given for interstitial Se, since the learned potential PET-MAD lets the extra Se bond to another, as a neutral atom would and an ion wouldn't, so it may have missed the ion's own hops. So DFT had no sound path to calculate. The search ran in the learned potential PET-MAD, in a supercell of 54 atoms that repeats every 11.0 Å, with the crystal's lattice held. The interstitial and its saddles were then relaxed again in a cell of 324 atoms (19.0 Å), whose energies are given. The potential has no notion of charge. The interstitial can rest in several forms. Form A is a pair of Se atoms 2.29 Å apart that share one Se site. Form B, which is 0.09 eV higher, is at (0.00, 0.00, 0.27), with 1 Be at 2.00 Å and 2 Se at 2.41 to 2.48 Å. Energies are counted from the interstitial's lowest form. The interstitial's lowest hops are one from form A to form A, in which the interstitial only turns in place, 2 atoms moving by 1.47 and 0.82 Å, with its saddle at 0.04 eV (0.27 in the smaller cell); one from form A to form B, of 1.18 Å, at 0.12 eV. Of 11 candidate hops, 4 were followed to a saddle, and 2 of those proved to be several hops in a row. As the potential relaxes them, without DFT, the hops that it followed to a saddle cross the crystal in all three directions at 0.12 eV. That figure doesn't count as a value. Every barrier, place, length and energy here, but the perfect crystal's, comes from structures that the learned potential relaxed and DFT didn't. In the supercell the potential has 0.16 eV for the saddle that limits its own easiest path, and on the same structures, with no atom moved, a second potential, PET-OMat, has 0.08 eV."]}, "run_times": {"this_calculation": ["The learned potential PET-MAD, relaxations and nudged elastic bands for an interstitial's hops (55 atoms, at least 4 paths, minima and saddles relaxed again with 325 atoms): 3.8 min on 16 vCPUs (AMD EPYC)."]}}